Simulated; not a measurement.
{"formula": "Cs3V4O8(TeO3)2Cl", "space_group": "Pnnm", "property": "altermagnetism and spin splitting", "method": {"name": "r²SCAN+U (U = 1 eV on V)", "program": "dft", "known_error": "Its classing of a given order agreed with a second analysis for all 137 antiferromagnets in our tests, so it is as sure as the calculated order and structure."}, "notes": ["The values leave out spin–orbit coupling.", "The remaining notes are on the crystal's structure and ground state.", "r²SCAN+U can choose the wrong magnetic order, or give one to a crystal that really has none.", "A U can give moments to a compound with one d electron that really has none, as it does the metal SrVO₃, and VO₂, whose ions really pair."], "values": {"is_altermagnet": false, "largest_spin_moment_within_a_sphere_μB": 0.67, "best_other_order_less_best_altermagnet_meV_per_magnetic_atom": -4.1}, "structure": {"cell": {"a": 6.825, "b": 24.385, "c": 5.47}, "sites": [["Cs", "2a", 0, 0, 0], ["Cs", "4g", 0.1762, 0.2293, 0], ["V", "4g", 0.3506, 0.8615, 0], ["V", "4g", 0.4538, 0.3833, 0], ["Te", "4g", 0.0553, 0.5843, 0], ["Cl", "2d", 0, 0.5, 0.5], ["O", "4g", 0.2818, 0.7985, 0], ["O", "4g", 0.3344, 0.5709, 0], ["O", "4g", 0.5163, 0.3195, 0], ["O", "8h", 0.0628, 0.6348, 0.2567], ["O", "8h", 0.1879, 0.8975, 0.2475]], "relaxed_in": "r²SCAN+U (U = 1 eV on V)", "starting_structure": "a measured one from the Crystallography Open Database"}, "ground_state": {"method": "r²SCAN+U", "program": "dft", "energy_above_hull_meV_per_atom": 0, "magnetic_order": "antiferromagnetic"}, "notes_on_the_results": {"notes": ["In the calculated order, spins are opposed in all of the V1–V1 pairs at 5.47 Å and in none at 6.83 Å. An element's sites are numbered as they come in the structure. The real crystal's pattern can be another.", "It isn't an altermagnet, since a translation takes one spin's atoms to the other's, which makes the two spins' bands the same at every k-point. Of the orders that were searched, the best altermagnet lies 4.1 meV per magnetic atom higher. That compares the best order of each sort on the structure and k-points of the search's rougher runs, and so leaves out what each gains by relaxing."]}}